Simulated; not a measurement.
{"material": "P-3m1 Ca(OH)₂(0001) on P6₃/mmc Ru(0001)", "what": "A dielectric film's permittivity, and the inverse capacitance of its ideal interface, calculated in r²SCAN+rVV10", "check_against_measurements": "The interface capacitance from this method failed its check against measurements, so it is only an ideal, abrupt interface's and shouldn't be taken for a real device's. On six measured capacitors it did worse than guessing, being about 60 m²/F too low for two of amorphous Al₂O₃, for which sapphire stood in, and from 7 too low to 9 too high for the others. The permittivities were far better than guessing, but also missed the bars that were set beforehand: the static one through a few crystals with soft modes, and the electronic one narrowly.", "cell": {"method": "Both lattices are from r²SCAN+rVV10 in VASP, and the electrode is strained to fit the film. This is the pair's smallest fit, whose faces needn't be those that would grow. The learned potential PET-MAD, with D3's dispersion, relaxed 32 placings and chose the endings and how the two lie. r²SCAN+rVV10 in our DFT code then relaxed the stack to 0.01 eV/Å, within any symmetry that it nearly had, and with the electrode's last 3 Å held where that potential left it. The DFT runs have no spin. It wasn't searched for unstable modes, and nothing tests whether the two would react.", "film": {"bulk_lattice_lengths_A": [3.573, 3.573, 4.729], "atoms": 100, "thickness_between_outer_atoms_A": 23.1, "plane_at_the_interface_before_relaxing": "4 H"}, "electrode": {"bulk_lattice_lengths_A": [2.699, 2.699, 4.267], "atoms": 42, "thickness_between_outer_atoms_A": 10.5, "plane_at_the_interface_before_relaxing": "7 Ru", "strain_in_the_plane": "+0.1% and +0.1%"}, "shortest_distance_across": "2.39 Å, from the electrode's Ru to the film's H"}, "definitions": "The permittivity is along the film's normal. For a film of thickness t, 1/C per area is t/(ε ε₀) plus this one interface's inverse capacitance, and a capacitor's other interface adds its own. t counts from where the film would begin if all its atoms had the density of its middle, and each Å by which that plane is moved into the film adds 11.29/ε m²/F. A negative value only means that the film acts thinner than t. The added oxide thickness is the same quantity in Å of SiO₂. The electrode's imperfect screening is included. A small part of that, the Fermi level's rise within its bands, was worked out from its levels outside the program. Here t counts from 1.68 Å above the electrode's highest atom. Our DFT code's own output counts t from the input's dielectric_boundary, midway between the two sides, and lacks that small part, so it prints another value.", "with_relaxed_ions": {"method": "r²SCAN+rVV10, on 4×4 k-points with 0.15 eV of Gaussian smearing. A charged sheet over the film draws in 3×10¹² electrons per cm², and the values come from a straight line through the potential's change in the film. The ions relax in its field, at 0 K, with the film free along its normal and in shear but clamped in its plane. Constant forces cancel those that the first relaxation left.", "program": "Our DFT code (PAW, 500 eV)", "known_error": "The permittivity was a median of 4% from measurements at room temperature, on 39 crystals, but four of the five measured above 30 came out 18 to 110% too high. The inverse capacitance failed its check, and in trials on about 40 stacks a thicker film, a tighter relaxation or an electrode's finer k-mesh moved it by up to 0.8 m²/F, but for one that then fell into another structure.", "warnings": ["Some of these results are doubtful; see the notes after them."], "errors_from_the_lines_bend_and_any_leak_alone": {"permittivity": 0.009, "inverse_capacitance_m2_per_F": 0.07}, "static_permittivity": 4.31, "inverse_interface_capacitance_m2_per_F": -11.3, "added_oxide_thickness_A": -3.9, "notes_on_the_results": {"warnings": ["Relaxing the ions changes the inverse capacitance by 10 m²/F. So large a step can come from a soft shift of the whole film, which depends on this cell's own bonding."]}}, "with_frozen_ions": {"method": "r²SCAN+rVV10, on 4×4 k-points with 0.15 eV of Gaussian smearing. A charged sheet over the film draws in 3×10¹² electrons per cm², and the values come from a straight line through the potential's change in the film. The ions are frozen.", "program": "Our DFT code (PAW, 500 eV)", "known_error": "The permittivity was 5% too high on average, against 36 measured crystals. This inverse capacitance wasn't compared with measurements. A k-mesh twice as fine moved it by up to 0.3 m²/F on ten electrodes. VASP repeated it within 0.5 on five of the six stacks that had a value in both codes.", "errors_from_the_lines_bend_and_any_leak_alone": {"permittivity": 0.001, "inverse_capacitance_m2_per_F": 0.02}, "electronic_permittivity": 2.49, "inverse_interface_capacitance_m2_per_F": -1.1, "added_oxide_thickness_A": -0.4}, "bulk_crystal": {"method": "The dielectric response of the film's bulk crystal in r²SCAN+rVV10, along the film's normal, at 0 K and in a fixed cell", "program": "our DFT code", "known_error": "Against measurements, the electronic value was 5% too high on average (41 crystals). The static one was a median of 5% off (43), but up to 60% too high where a mode is soft, and over three times too high in rutile.", "warnings": ["Some of these results are doubtful; see the notes after them."], "pressure_at_this_lattice_GPa": 0.1, "static_permittivity": 4.34, "electronic_permittivity": 2.49, "notes_on_the_results": {"warnings": ["The static dielectric tensor may be off by 0.2% because a polar mode is soft. Rerun with .accuracy('high') and without any SCF tolerance, then compare the two tensors."]}}, "structure": {"about": "As relaxed above. The first 100 atoms are the film's.", "cell_in_the_plane_A": [[7.145, 0.0], [-3.573, 6.188]], "symbols": "H O Ca O H H O Ca O H H O Ca O H H O Ca O H H O Ca O H H O Ca O H H O Ca O H H O Ca O H H O Ca O H H O Ca O H H O Ca O H H O Ca O H H O Ca O H H O Ca O H H O Ca O H H O Ca O H H O Ca O H H O Ca O H H O Ca O H H O Ca O H Ru Ru Ru Ru Ru Ru Ru Ru Ru Ru Ru Ru Ru Ru Ru Ru Ru Ru Ru Ru Ru Ru Ru Ru Ru Ru Ru Ru Ru Ru Ru Ru Ru Ru Ru Ru Ru Ru Ru Ru Ru Ru", "positions_A": "1.79 1.03 41.70; 1.79 1.03 40.74; -3.57 6.19 39.60; 0.00 2.06 38.46; 0.00 2.06 37.50; 1.79 1.03 36.94; 1.79 1.03 35.98; 0.00 0.00 34.84; 0.00 2.06 33.70; 0.00 2.06 32.73; 1.79 1.03 32.19; 1.79 1.03 31.22; 0.00 0.00 30.08; 0.00 2.06 28.94; 0.00 2.06 27.98; 1.79 1.04 27.43; 1.79 1.03 26.47; 0.00 0.00 25.33; 0.00 2.06 24.18; -0.02 2.06 23.22; 1.77 1.19 22.64; 1.78 1.10 21.69; 0.00 0.00 20.64; -0.04 2.02 19.41; -0.49 1.99 18.55; 0.00 4.13 41.70; 0.00 4.13 40.74; -1.79 3.09 39.60; -1.79 5.16 38.46; -1.79 5.16 37.50; 0.00 4.13 36.94; 0.00 4.13 35.98; -1.79 3.09 34.84; -1.79 5.16 33.70; -1.79 5.16 32.73; 0.00 4.13 32.19; 0.00 4.13 31.22; -1.79 3.09 30.08; -1.79 5.16 28.94; -1.79 5.16 27.98; 0.00 4.12 27.43; 0.00 4.13 26.47; -1.79 3.10 25.33; -1.79 5.16 24.20; -1.79 5.16 23.23; 0.15 4.06 22.64; 0.06 4.10 21.69; -1.79 3.10 20.64; -1.79 5.16 19.55; -1.79 5.16 18.58; 5.36 1.03 41.70; 5.36 1.03 40.74; 0.00 6.19 39.60; 3.57 2.06 38.46; 3.57 2.06 37.50; 5.36 1.03 36.94; 5.36 1.03 35.98; 3.57 0.00 34.84; 3.57 2.06 33.70; 3.57 2.06 32.73; 5.36 1.03 32.19; 5.36 1.03 31.22; 3.57 0.00 30.08; 3.57 2.06 28.94; 3.57 2.06 27.98; 5.36 1.03 27.43; 5.36 1.03 26.47; 3.57 0.00 25.33; 3.57 2.07 24.18; 3.59 2.04 23.22; 5.36 1.03 22.75; 5.36 1.03 21.78; 3.57 0.00 20.64; 3.63 2.05 19.41; 3.88 1.68 18.55; 3.57 4.13 41.70; 3.57 4.13 40.74; 1.79 3.09 39.60; 1.79 5.16 38.46; 1.79 5.16 37.50; 3.57 4.13 36.94; 3.57 4.13 35.98; 1.79 3.09 34.84; 1.79 5.16 33.70; 1.79 5.16 32.73; 3.57 4.13 32.19; 3.57 4.13 31.22; 1.79 3.09 30.08; 1.79 5.16 28.94; 1.79 5.16 27.98; 3.57 4.12 27.43; 3.57 4.12 26.47; 1.79 3.09 25.33; 1.79 5.15 24.18; 1.80 5.18 23.22; 3.44 4.03 22.64; 3.52 4.09 21.69; 1.79 3.09 20.38; 1.77 5.22 19.41; 1.97 5.62 18.55; 3.83 1.33 6.00; 3.32 2.80 8.05; 3.83 1.33 10.18; 3.31 2.80 12.33; 3.83 1.33 14.45; 3.33 2.80 16.51; 1.79 3.09 6.00; 1.28 4.57 8.05; 1.79 3.09 10.18; 1.28 4.56 12.33; 1.79 3.09 14.47; 1.27 4.57 16.51; 1.28 0.44 6.00; 0.77 1.92 8.05; 1.28 0.44 10.18; 0.77 1.92 12.33; 1.28 0.44 14.46; 0.76 1.91 16.51; -0.25 4.86 6.00; 2.81 0.15 8.05; -0.25 4.86 10.18; 2.81 0.15 12.33; -0.25 4.86 14.46; 2.81 0.14 16.49; -0.76 2.21 6.00; -1.28 3.68 8.05; -0.76 2.21 10.18; -1.28 3.68 12.33; -0.76 2.21 14.45; -1.28 3.68 16.49; 2.30 5.75 6.00; 5.36 1.03 8.05; 2.30 5.75 10.18; 5.36 1.03 12.33; 2.30 5.74 14.45; 5.36 1.03 16.47; 4.34 3.98 6.00; 3.83 5.45 8.05; 4.34 3.98 10.18; 3.83 5.45 12.33; 4.34 3.98 14.46; 3.83 5.46 16.49"}, "run_times": ["structure search with the learned potential PET-MAD and D3 (142 atoms): 331 s on 16 vCPUs (AMD EPYC).", "r²SCAN+rVV10 relaxation of the stack in our DFT code (142 atoms): 210 s on 16 vCPUs (AMD EPYC).", "r²SCAN+rVV10 gating of the stack with frozen ions in our DFT code (142 atoms): 293 s on 16 vCPUs (AMD EPYC).", "r²SCAN+rVV10 gating of the stack with relaxed ions in our DFT code (142 atoms): 795 s on 16 vCPUs (AMD EPYC).", "r²SCAN+rVV10 dielectric response of the bulk crystal in our DFT code (5 atoms): 19 s on 16 vCPUs (AMD EPYC)."]}